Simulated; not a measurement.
{"formula": "Rb2TlRuCl6", "space_group": "I4/m", "property": "orbital make-up of the electronic states", "method": {"name": "r²SCAN+rVV10, with Löwdin's projections of the states", "program": "our DFT code", "known_error": "In our tests on 61 crystals, our DFT code and VASP agreed within 0.05 eV on a centre and 1 point on a share nine times in ten, but another choice of orbitals often changes a share by 10 to 60% of itself, and typically moves a centre by 0.1 eV, or by 0.3 for an early metal's d and 0.7 for a metal's p."}, "notes": ["Our DFT code projects the states on free atoms' orbitals, made orthogonal by Löwdin's method, and our own script averages over energy, so counts and shares are approximate.", "A shell's centre is the mean energy of the middle 80% of its filled states, over all its element's atoms, and its marks are the means around their 10% and 90% points. Its count includes its share of the bonds, so a formally empty shell has one too.", "Energies are from the valence-band top, and states are counted down to −12 eV, or −17 for Rb 4p, Tl 6s, Tl 6p and Cl 3p. A shell may have gaps between its marks, so its centre is a mean and needn't be a level. Weight in a distant band can pull a mark far out, and the centre too.", "The shares of the highest filled and the lowest empty state are means over any states that are degenerate with them. Those within 0.3 eV can differ, since a flatter band nearby can outweigh that state.", "The rest of the states lies in shells that aren't named, such as most elements' outer s, or in no orbital, as between the atoms. Most metals' empty p shells aren't projected on, so their neighbours' counts and shares take in part of that weight.", "These states are calculated without spin–orbit coupling, which would split Rb 4p and Tl 6p.", "The remaining notes are on the crystal's structure and ground state.", "Without a U, the gap in r²SCAN+rVV10 of a compound with moments on an open d shell can be several times too narrow.", "The magnetic orders were compared without spin–orbit coupling, which is strong on Ru, and can change which is lowest.", "r²SCAN+rVV10 can choose the wrong magnetic order, or give one to a crystal that really has none."], "structure": {"cell": {"a": 7.296, "c": 10.867}, "sites": [["Rb", "4d", 0, 0.5, 0.25], ["Tl", "2a", 0, 0, 0], ["Ru", "2b", 0, 0, 0.5], ["Cl", "4e", 0, 0, 0.278], ["Cl", "8h", 0.2155, 0.348, 0]], "relaxed_in": "r²SCAN+rVV10", "starting_structure": "a calculated one from the Open Quantum Materials Database"}, "values": {"filled_shells": {"Rb 4p": {"electrons_per_atom": 6.0, "centre_eV": -10.43, "lower_mark_eV": -10.5, "upper_mark_eV": -10.4}, "Tl 6s": {"electrons_per_atom": 1.9, "centre_eV": -4.14, "lower_mark_eV": -6.3, "upper_mark_eV": -1.3}, "Tl 6p": {"electrons_per_atom": 0.9, "centre_eV": null, "lower_mark_eV": null, "upper_mark_eV": -2.3}, "Ru 4d": {"electrons_per_atom": 6.6, "centre_eV": -2.21, "lower_mark_eV": -4.9, "upper_mark_eV": -0.1}, "Cl 3p": {"electrons_per_atom": 5.5, "centre_eV": -3.21, "lower_mark_eV": -5.0, "upper_mark_eV": -1.8}}, "shares_within_0.3_eV_of_the_valence_band_top_percent": {"Ru 4d": 74, "Cl 3p": 23, "the rest": 2}, "shares_within_0.3_eV_of_the_conduction_band_bottom_percent": {"Ru 4d": 77, "Cl 3p": 18, "Tl 6p": 2, "Tl 6s": 1, "the rest": 2}, "shares_of_the_highest_filled_state_percent": {"Ru 4d": 73, "Cl 3p": 26, "the rest": 1}, "shares_of_the_lowest_empty_state_percent": {"Ru 4d": 78, "Cl 3p": 15, "Tl 6p": 5, "the rest": 3}}, "ground_state": {"method": "r²SCAN+rVV10", "program": "our DFT code", "energy_above_hull_meV_per_atom": 41, "magnetic_order": "antiferromagnetic"}, "notes_on_the_results": {"notes": ["Part of Tl 6p lies far down, among the s bands, which pull its lower mark down to −15.6 eV, and can pull its centre too, which comes out at −6.88 eV, so neither is given as a value.", "The highest energy at which Rb 4p holds most of the states is −10.35 eV, and the next band begins 3.80 eV above that."]}, "run_times": {"this_property": ["Our DFT code, r²SCAN+rVV10 single point with density of states (20 atoms, 48 k-points, 384-point k-mesh for the density of states, spin-polarised): 43 s on 16 vCPUs (AMD EPYC)."]}}